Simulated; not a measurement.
{"pair": "Ca–As", "atomic_numbers": [20, 33], "series": ["Short-range repulsion between Ca and another atom", "Short-range repulsion between As and another atom"], "about": "The energy of two neutral atoms as they're pushed together, over that of the separate atoms in the same method. It sets how an ion scatters and slows in plasma etching, sputtering and implantation. Each value is that of the lowest electronic state found with the nuclei at rest. A real collision can be too fast to stay in that state, and can eject electrons, and in a solid the neighbours change the last few eV.", "method": "All-electron calculations in PySCF, spin-unrestricted, with scalar relativity (spin-free X2C), Gaussian nuclei, density fitting and no spin–orbit coupling. The basis is Dyall's uncontracted all-electron triple-zeta one, to which we added even-tempered diffuse functions, and d and f functions in its gaps. It has no counterpoise correction. Of the functionals, r²SCAN is the main one, and only ωB97M-V has a term for dispersion.", "search": "At each distance r²SCAN searched the spins and the numbers of filled σ, π, δ and φ orbitals, in the like double-zeta basis, with real orbitals and the symmetry C2v. It moved one electron at a time, tried the neighbouring distances' configurations and orbitals, and tried opposite spins on the two atoms. The other methods ranked up to twelve of its configurations within 2 eV of its lowest, in that basis. Its own lowest few and each of theirs were then run in the triple-zeta basis, where each method gives its lowest. They all start from r²SCAN's orbitals, so they can miss a state that it puts higher or lacks, as where Hartree–Fock would part the two spins further, or slide into another of the same symmetry. No solution's stability was tested, so one may be a saddle point, and too high. For each free atom, up to eight within 2 eV were run in every method. A d-block atom was also run from every high-spin filling of its s and d orbitals, and of their hybrids. Under about 100 eV, Hartree–Fock then made a like search of its own for the pair, and gives the lower of its two results. MP2 and CCSD(T) weren't run on that search's states.", "correlated_methods": "CCSD(T) is unrestricted MP2 in the triple-zeta basis, plus the difference between CCSD(T) and MP2 in the double-zeta one, without its highest empty orbitals. For the pair it's the lowest over the configurations that are lowest in r²SCAN, ωB97M-V or MP2. A run with an amplitude over 0.6 has broken down, and isn't counted, for the pair or for an atom. CCSD(T) also needs the same Hartree–Fock determinant in both bases. So under 100 eV it isn't given where a jump in the difference between their MP2 correlation energies suggests otherwise, as at about 0.2% of points. MP2 and CCSD(T) correlate the outer 33 of the 53 electrons, and are given only at distances where a gap still lies between those and the rest. In MP2 tests of four heavy pairs that freeze shallow shells, that raised the repulsion by up to 4% at 20 to 110 eV, and by up to 16% at a few eV.", "formulas": "ZBL, Kr–C and Molière aren't calculations of this pair. They're the general screened Coulomb formulas that simulators of sputtering and implantation use, with the last two on Firsov's screening length, as in SDTrimSP's manual (Mutzke et al., report IPP 2019-02).", "numerical_checks": "A sample of 89 pairs was searched again, about twice as widely. Atoms with open d shells are the hardest to search, and there is one such atom in 39 of those pairs, and two in 14. Of the sample's 1845 distances, the second search was over 0.05 eV lower at 5 (at worst by 0.08 eV, for Mg–La at 2.2 Å, or 4% of its energy of 2.11 eV), and the first at 4 (at worst by 0.12 eV, for Br–Zr at 2 Å, or 7.1% of its energy of -1.67 eV). At 24 test geometries of 12 pairs, a much finer grid, exact integrals on the same density, and dropping fewer nearly dependent functions each moved r²SCAN's repulsion by at most 0.004 eV, and at most 0.7%.", "lab_check": "This sort of pair hasn't been checked against measurements, which we have only for pairs of noble gases. Pairs of noble gases missed our check against 26 curves of 14 pairs, which were fitted to the scattering of fast beams between 1954 and 1974, and mostly come from one review (Leonas, Sov. Phys. Usp. 15, 266 (1973)). At the middles of those curves, from 0.4 to 78 eV, r²SCAN's closest approach is off by a mean 5.4% (the mark was 5%, the signed mean is +3.7% and the worst 13%), CCSD(T)'s by 5.4% and the ZBL formula's by 9.7%. In its changes between pairs, of a mean 0.61 Å, r²SCAN is off by 21% (the mark was a third), with the right sign in 219 of the 222 over 0.1 Å.", "doubts": ["Some of these results are doubtful; see the notes after them."], "free_atoms_in_r²SCAN": {"Ca": {"spin": 0, "highest_filled_level_eV": -3.83}, "As": {"spin": 3, "highest_filled_level_eV": -6.31}}, "energies_eV": [{"distance_Å": 0.2, "r²SCAN": 12005.2, "LDA": 11982.2, "PBE0": 12001.1, "ωB97M-V": 12007.0, "Hartree–Fock": 12020.6, "MP2": 12014.8, "CCSD(T)": 12015.5, "ZBL": 11818.9, "Kr–C": 11787.3, "Molière": 11443.1}, {"distance_Å": 0.25, "r²SCAN": 7316.5, "LDA": 7299.0, "PBE0": 7313.7, "ωB97M-V": 7318.3, "Hartree–Fock": 7327.4, "MP2": 7322.8, "CCSD(T)": 7323.2, "ZBL": 7292.5, "Kr–C": 7350.1, "Molière": 7287.0}, {"distance_Å": 0.3, "r²SCAN": 4746.1, "LDA": 4731.8, "PBE0": 4744.2, "ωB97M-V": 4748.0, "Hartree–Fock": 4755.5, "MP2": 4751.0, "CCSD(T)": 4751.4, "ZBL": 4762.2, "Kr–C": 4849.8, "Molière": 4955.3}, {"distance_Å": 0.35, "r²SCAN": 3258.3, "LDA": 3245.9, "PBE0": 3256.8, "ωB97M-V": 3260.1, "Hartree–Fock": 3267.0, "MP2": 3262.8, "CCSD(T)": 3263.2, "ZBL": 3243.6, "Kr–C": 3330.7, "Molière": 3527.7}, {"distance_Å": 0.4, "r²SCAN": 2340.8, "LDA": 2329.9, "PBE0": 2339.8, "ωB97M-V": 2342.7, "Hartree–Fock": 2350.3, "MP2": 2345.9, "CCSD(T)": 2346.2, "ZBL": 2283.1, "Kr–C": 2357.8, "Molière": 2594.7}, {"distance_Å": 0.45, "r²SCAN": 1691.3, "LDA": 1682.3, "PBE0": 1690.7, "ωB97M-V": 1693.3, "Hartree–Fock": 1699.6, "MP2": 1695.1, "CCSD(T)": 1695.6, "ZBL": 1650.2, "Kr–C": 1710.1, "Molière": 1954.5}, {"distance_Å": 0.5, "r²SCAN": 1210.1, "LDA": 1203.1, "PBE0": 1209.7, "ωB97M-V": 1211.9, "Hartree–Fock": 1216.1, "MP2": 1212.8, "CCSD(T)": 1213.1, "ZBL": 1219.0, "Kr–C": 1265.3, "Molière": 1498.5}, {"distance_Å": 0.6, "r²SCAN": 666.0, "LDA": 660.9, "PBE0": 666.2, "ωB97M-V": 667.8, "Hartree–Fock": 671.3, "MP2": 668.1, "CCSD(T)": 668.5, "ZBL": 700.3, "Kr–C": 727.2, "Molière": 914.5}, {"distance_Å": 0.7, "r²SCAN": 402.5, "LDA": 398.6, "PBE0": 403.0, "ωB97M-V": 404.4, "Hartree–Fock": 408.3, "MP2": 404.6, "CCSD(T)": 405.1, "ZBL": 423.8, "Kr–C": 439.7, "Molière": 577.4}, {"distance_Å": 0.8, "r²SCAN": 259.5, "LDA": 256.1, "PBE0": 260.1, "ωB97M-V": 261.3, "Hartree–Fock": 265.8, "MP2": 261.6, "CCSD(T)": 262.3, "ZBL": 266.6, "Kr–C": 276.3, "Molière": 373.1}, {"distance_Å": 0.9, "r²SCAN": 171.0, "LDA": 168.0, "PBE0": 171.7, "ωB97M-V": 172.7, "Hartree–Fock": 178.1, "MP2": 172.8, "CCSD(T)": 173.8, "ZBL": 172.7, "Kr–C": 178.9, "Molière": 245.2}, {"distance_Å": 1.0, "r²SCAN": 112.7, "LDA": 110.0, "PBE0": 113.4, "ωB97M-V": 114.3, "Hartree–Fock": 119.6, "MP2": 114.4, "CCSD(T)": 115.4, "ZBL": 114.7, "Kr–C": 118.5, "Molière": 163.2}, {"distance_Å": 1.1, "r²SCAN": 74.11, "LDA": 71.69, "PBE0": 74.77, "ωB97M-V": 75.46, "Hartree–Fock": 79.92, "MP2": 75.46, "CCSD(T)": 76.27, "ZBL": 77.71, "Kr–C": 79.94, "Molière": 109.7}, {"distance_Å": 1.2, "r²SCAN": 48.38, "LDA": 46.23, "PBE0": 48.94, "ωB97M-V": 49.54, "Hartree–Fock": 53.54, "MP2": 49.64, "CCSD(T)": 50.3, "ZBL": 53.61, "Kr–C": 54.66, "Molière": 74.39}, {"distance_Å": 1.3, "r²SCAN": 31.76, "LDA": 29.89, "PBE0": 32.3, "ωB97M-V": 32.82, "Hartree–Fock": 36.42, "MP2": 32.99, "CCSD(T)": 33.54, "ZBL": 37.58, "Kr–C": 37.79, "Molière": 50.8}, {"distance_Å": 1.4, "r²SCAN": 21.05, "LDA": 19.42, "PBE0": 21.57, "ωB97M-V": 22.03, "Hartree–Fock": 25.31, "MP2": 22.26, "CCSD(T)": 22.71, "ZBL": 26.74, "Kr–C": 26.36, "Molière": 34.89}, {"distance_Å": 1.5, "r²SCAN": 14.05, "LDA": 12.64, "PBE0": 14.56, "ωB97M-V": 14.98, "Hartree–Fock": 18.0, "MP2": 15.25, "CCSD(T)": 15.61, "ZBL": 19.28, "Kr–C": 18.52, "Molière": 24.09}, {"distance_Å": 1.6, "r²SCAN": 9.211, "LDA": 8.002, "PBE0": 9.759, "ωB97M-V": 10.18, "Hartree–Fock": 13.05, "MP2": 10.54, "CCSD(T)": 10.83, "ZBL": 14.08, "Kr–C": 13.08, "Molière": 16.7}, {"distance_Å": 1.8, "r²SCAN": 3.378, "LDA": 2.413, "PBE0": 3.908, "ωB97M-V": 4.317, "Hartree–Fock": 7.096, "MP2": 4.739, "CCSD(T)": 4.99, "ZBL": 7.762, "Kr–C": 6.626, "Molière": 8.125}, {"distance_Å": 2.0, "r²SCAN": 0.522, "LDA": -0.253, "PBE0": 1.013, "ωB97M-V": 1.374, "Hartree–Fock": 3.785, "MP2": 1.807, "CCSD(T)": 1.94, "ZBL": 4.449, "Kr–C": 3.404, "Molière": 4.001}, {"distance_Å": 2.2, "r²SCAN": -0.697, "LDA": -1.335, "PBE0": -0.251, "ωB97M-V": 0.099, "Hartree–Fock": 1.83, "MP2": 0.408, "CCSD(T)": 0.419, "ZBL": 2.633, "Kr–C": 1.768, "Molière": 1.99}, {"distance_Å": 2.4, "r²SCAN": -1.441, "LDA": -2.022, "PBE0": -1.058, "ωB97M-V": -0.7, "Hartree–Fock": 0.464, "MP2": -0.116, "CCSD(T)": -0.332, "ZBL": 1.598, "Kr–C": 0.926, "Molière": 0.998}], "closest_approach": {"about": "The turning point of a head-on collision with that energy in the centre-of-mass frame, by interpolating each method's energies.", "values": [{"energy_eV": 1, "distance_Å": {"r²SCAN": 1.952, "LDA": 1.886, "PBE0": 2.001, "ωB97M-V": 2.046, "Hartree–Fock": 2.302, "MP2": 2.094, "CCSD(T)": 2.107, "ZBL": 2.596, "Kr–C": 2.376, "Molière": 2.399}, "formulas'_errors_in_%_of_r²SCAN's_distance": {"ZBL": 33.0, "Kr–C": 21.7, "Molière": 22.9}, "of_the_methods_but_Hartree–Fock": {"spread_in_%_of_r²SCAN's_distance": 11.4, "against_ZBL": "all stop the atoms closer together"}}, {"energy_eV": 3, "distance_Å": {"r²SCAN": 1.82, "LDA": 1.77, "PBE0": 1.848, "ωB97M-V": 1.871, "Hartree–Fock": 2.071, "MP2": 1.902, "CCSD(T)": 1.914, "ZBL": 2.149, "Kr–C": 2.038, "Molière": 2.082}, "formulas'_errors_in_%_of_r²SCAN's_distance": {"ZBL": 18.1, "Kr–C": 12.0, "Molière": 14.4}, "of_the_methods_but_Hartree–Fock": {"spread_in_%_of_r²SCAN's_distance": 7.9, "against_ZBL": "all stop the atoms closer together"}}, {"energy_eV": 10, "distance_Å": {"r²SCAN": 1.581, "LDA": 1.552, "PBE0": 1.594, "ωB97M-V": 1.604, "Hartree–Fock": 1.687, "MP2": 1.614, "CCSD(T)": 1.621, "ZBL": 1.713, "Kr–C": 1.678, "Molière": 1.742}, "formulas'_errors_in_%_of_r²SCAN's_distance": {"ZBL": 8.3, "Kr–C": 6.2, "Molière": 10.2}, "of_the_methods_but_Hartree–Fock": {"spread_in_%_of_r²SCAN's_distance": 4.3, "against_ZBL": "all stop the atoms closer together"}}, {"energy_eV": 30, "distance_Å": {"r²SCAN": 1.314, "LDA": 1.299, "PBE0": 1.318, "ωB97M-V": 1.322, "Hartree–Fock": 1.353, "MP2": 1.324, "CCSD(T)": 1.328, "ZBL": 1.366, "Kr–C": 1.364, "Molière": 1.441}, "formulas'_errors_in_%_of_r²SCAN's_distance": {"ZBL": 4.0, "Kr–C": 3.8, "Molière": 9.7}, "of_the_methods_but_Hartree–Fock": {"spread_in_%_of_r²SCAN's_distance": 2.2, "against_ZBL": "all stop the atoms closer together"}}, {"energy_eV": 100, "distance_Å": {"r²SCAN": 1.029, "LDA": 1.022, "PBE0": 1.03, "ωB97M-V": 1.032, "Hartree–Fock": 1.044, "MP2": 1.032, "CCSD(T)": 1.035, "ZBL": 1.035, "Kr–C": 1.043, "Molière": 1.124}, "formulas'_errors_in_%_of_r²SCAN's_distance": {"ZBL": 0.6, "Kr–C": 1.4, "Molière": 9.2}, "of_the_methods_but_Hartree–Fock": {"spread_in_%_of_r²SCAN's_distance": 1.2, "against_ZBL": "all stop the atoms closer together"}}, {"energy_eV": 300, "distance_Å": {"r²SCAN": 0.766, "LDA": 0.763, "PBE0": 0.767, "ωB97M-V": 0.767, "Hartree–Fock": 0.771, "MP2": 0.768, "CCSD(T)": 0.768, "ZBL": 0.774, "Kr–C": 0.782, "Molière": 0.852}, "formulas'_errors_in_%_of_r²SCAN's_distance": {"ZBL": 1.0, "Kr–C": 2.1, "Molière": 11.2}, "of_the_methods_but_Hartree–Fock": {"spread_in_%_of_r²SCAN's_distance": 0.6, "against_ZBL": "all stop the atoms closer together"}}, {"energy_eV": 1000, "distance_Å": {"r²SCAN": 0.53, "LDA": 0.529, "PBE0": 0.53, "ωB97M-V": 0.53, "Hartree–Fock": 0.531, "MP2": 0.531, "CCSD(T)": 0.531, "ZBL": 0.534, "Kr–C": 0.541, "Molière": 0.581}, "formulas'_errors_in_%_of_r²SCAN's_distance": {"ZBL": 0.8, "Kr–C": 2.1, "Molière": 9.6}, "of_the_methods_but_Hartree–Fock": {"spread_in_%_of_r²SCAN's_distance": 0.3, "against_ZBL": "all stop the atoms closer together"}}, {"energy_eV": 3000, "distance_Å": {"r²SCAN": 0.362, "LDA": 0.3614, "PBE0": 0.362, "ωB97M-V": 0.3621, "Hartree–Fock": 0.3625, "MP2": 0.3623, "CCSD(T)": 0.3623, "ZBL": 0.3608, "Kr–C": 0.3647, "Molière": 0.3758}, "formulas'_errors_in_%_of_r²SCAN's_distance": {"ZBL": -0.4, "Kr–C": 0.7, "Molière": 3.8}, "of_the_methods_but_Hartree–Fock": {"spread_in_%_of_r²SCAN's_distance": 0.2, "against_ZBL": "all stop the atoms farther apart"}}]}, "momentum_transfer_cross_section": {"about": "The classical scattering integral of 1 − cos θ over the impact area, at that energy in the centre-of-mass frame, by our own quadrature. A calculated curve counts only where it's positive, so the pair's attraction is left out. The nuclear stopping is the energy that the moving atom loses to one at rest, integrated over the impact area, and so is that area times half its loss in a head-on collision. It's for the elements' mean masses, and leaves out electronic stopping.", "values": [{"energy_eV": 100, "area_Å²": {"r²SCAN": 3.91, "LDA": 3.85, "PBE0": 3.92, "ωB97M-V": 3.93, "Hartree–Fock": 4.03, "MP2": 3.93, "CCSD(T)": 3.95, "ZBL": 3.99, "Kr–C": 4.05, "Molière": 4.64}, "formulas'_errors_in_%_of_r²SCAN's_area": {"ZBL": 2.2, "Kr–C": 3.6, "Molière": 18.7}, "nuclear_stopping": {"Ca on As": {"energy_in_the_laboratory_eV": 153, "eV_Å²": {"r²SCAN": 272.0, "ZBL": 278.0}}, "As on Ca": {"energy_in_the_laboratory_eV": 287, "eV_Å²": {"r²SCAN": 509.0, "ZBL": 520.0}}}}, {"energy_eV": 300, "area_Å²": {"r²SCAN": 2.3, "LDA": 2.28, "PBE0": 2.3, "ωB97M-V": 2.31, "Hartree–Fock": 2.34, "MP2": 2.31, "CCSD(T)": 2.32, "ZBL": 2.31, "Kr–C": 2.35, "Molière": 2.78}, "formulas'_errors_in_%_of_r²SCAN's_area": {"ZBL": 0.2, "Kr–C": 2.3, "Molière": 20.8}, "nuclear_stopping": {"Ca on As": {"energy_in_the_laboratory_eV": 460, "eV_Å²": {"r²SCAN": 481.0, "ZBL": 482.0}}, "As on Ca": {"energy_in_the_laboratory_eV": 861, "eV_Å²": {"r²SCAN": 899.0, "ZBL": 901.0}}}}, {"energy_eV": 1000, "area_Å²": {"r²SCAN": 1.12, "LDA": 1.12, "PBE0": 1.12, "ωB97M-V": 1.12, "Hartree–Fock": 1.13, "MP2": 1.12, "CCSD(T)": 1.13, "ZBL": 1.15, "Kr–C": 1.18, "Molière": 1.39}, "formulas'_errors_in_%_of_r²SCAN's_area": {"ZBL": 2.4, "Kr–C": 5.0, "Molière": 23.6}, "nuclear_stopping": {"Ca on As": {"energy_in_the_laboratory_eV": 1535, "eV_Å²": {"r²SCAN": 783.0, "ZBL": 802.0}}, "As on Ca": {"energy_in_the_laboratory_eV": 2869, "eV_Å²": {"r²SCAN": 1460.0, "ZBL": 1500.0}}}}, {"energy_eV": 3000, "area_Å²": {"r²SCAN": 0.556, "LDA": 0.555, "PBE0": 0.556, "ωB97M-V": 0.557, "Hartree–Fock": 0.558, "MP2": 0.557, "CCSD(T)": 0.557, "ZBL": 0.551, "Kr–C": 0.565, "Molière": 0.629}, "formulas'_errors_in_%_of_r²SCAN's_area": {"ZBL": -0.9, "Kr–C": 1.6, "Molière": 13.0}, "nuclear_stopping": {"Ca on As": {"energy_in_the_laboratory_eV": 4605, "eV_Å²": {"r²SCAN": 1160.0, "ZBL": 1150.0}}, "As on Ca": {"energy_in_the_laboratory_eV": 8608, "eV_Å²": {"r²SCAN": 2180.0, "ZBL": 2160.0}}}}]}, "electronic_states": {"about": "In r²SCAN. The screening is the energy as a share of the bare nuclei's repulsion. The spin is the excess of electrons with one spin over those with the other, or 2S. Where S² is well over S(S + 1), the determinant mixes several spin states, and its spin needn't be the true ground state's. Other methods' spins are given where their lowest configuration's differs. A dipole is positive if the second atom's end is. The next configuration's energy is over the lowest's, and is given only where one that was run lies within 1 eV. It has to differ in its numbers of σ, π, δ or φ electrons, or of doubly filled orbitals.", "values": [{"distance_Å": 0.2, "screening": 0.253, "electrons": "21 σ, 24 π, 8 δ", "spin": 1, "S²": 0.75, "highest_filled_level_eV": -4.52, "dipole_D": -0.09, "next_configuration_eV": 0.68, "starts_tried": 10}, {"distance_Å": 0.25, "screening": 0.192, "electrons": "22 σ, 24 π, 7 δ", "spin": 1, "S²": 0.76, "highest_filled_level_eV": -5.24, "dipole_D": -1.09, "next_configuration_eV": 0.6, "starts_tried": 14}, {"distance_Å": 0.3, "screening": 0.15, "electrons": "22 σ, 24 π, 7 δ", "spin": 1, "S²": 0.75, "highest_filled_level_eV": -4.93, "dipole_D": -2.64, "starts_tried": 14}, {"distance_Å": 0.35, "screening": 0.12, "electrons": "22 σ, 24 π, 7 δ", "spin": 1, "S²": 0.75, "highest_filled_level_eV": -4.68, "dipole_D": -3.4, "starts_tried": 14}, {"distance_Å": 0.4, "screening": 0.0985, "electrons": "22 σ, 24 π, 7 δ", "spin": 1, "S²": 0.75, "highest_filled_level_eV": -4.95, "dipole_D": -4.23, "starts_tried": 16}, {"distance_Å": 0.45, "screening": 0.0801, "electrons": "23 σ, 24 π, 6 δ", "spin": 3, "S²": 3.76, "highest_filled_level_eV": -4.38, "dipole_D": -4.17, "next_configuration_eV": 0.04, "starts_tried": 21}, {"distance_Å": 0.5, "screening": 0.0637, "electrons": "24 σ, 23 π, 6 δ", "spin": 3, "S²": 3.76, "highest_filled_level_eV": -3.6, "dipole_D": -3.09, "next_configuration_eV": 0.67, "starts_tried": 17}, {"distance_Å": 0.6, "screening": 0.042, "electrons": "24 σ, 23 π, 6 δ", "spin": 3, "S²": 3.76, "highest_filled_level_eV": -3.23, "dipole_D": -3.49, "next_configuration_eV": 0.01, "starts_tried": 22}, {"distance_Å": 0.7, "screening": 0.0296, "electrons": "24 σ, 23 π, 6 δ", "spin": 3, "S²": 3.76, "highest_filled_level_eV": -3.28, "dipole_D": -3.54, "next_configuration_eV": 0.5, "starts_tried": 18}, {"distance_Å": 0.8, "screening": 0.0218, "electrons": "24 σ, 23 π, 6 δ", "spin": 3, "S²": 3.76, "highest_filled_level_eV": -3.48, "dipole_D": -3.49, "next_configuration_eV": 0.27, "starts_tried": 21}, {"distance_Å": 0.9, "screening": 0.0162, "electrons": "24 σ, 24 π, 5 δ", "spin": 1, "S²": 0.75, "highest_filled_level_eV": -3.54, "dipole_D": -4.41, "starts_tried": 15}, {"distance_Å": 1.0, "screening": 0.0119, "electrons": "24 σ, 24 π, 5 δ", "spin": 1, "S²": 0.75, "highest_filled_level_eV": -2.48, "dipole_D": -4.33, "starts_tried": 14}, {"distance_Å": 1.1, "screening": 0.00858, "electrons": "24 σ, 24 π, 5 δ", "spin": 1, "S²": 0.75, "highest_filled_level_eV": -1.81, "dipole_D": -4.3, "next_configuration_eV": 0.06, "starts_tried": 14}, {"distance_Å": 1.2, "screening": 0.00611, "electrons": "25 σ, 24 π, 4 δ", "spin": 1, "S²": 0.75, "highest_filled_level_eV": -3.08, "dipole_D": -0.69, "next_configuration_eV": 0.62, "starts_tried": 8}, {"distance_Å": 1.3, "screening": 0.00434, "electrons": "25 σ, 24 π, 4 δ", "spin": 1, "S²": 0.75, "highest_filled_level_eV": -3.12, "dipole_D": -0.89, "starts_tried": 8}, {"distance_Å": 1.4, "screening": 0.0031, "electrons": "25 σ, 24 π, 4 δ", "spin": 1, "S²": 0.75, "highest_filled_level_eV": -3.18, "dipole_D": -0.74, "starts_tried": 8}, {"distance_Å": 1.5, "screening": 0.00222, "electrons": "25 σ, 24 π, 4 δ", "spin": 1, "S²": 0.75, "highest_filled_level_eV": -3.22, "dipole_D": -0.33, "starts_tried": 8}, {"distance_Å": 1.6, "screening": 0.00155, "electrons": "25 σ, 24 π, 4 δ", "spin": 1, "S²": 0.75, "highest_filled_level_eV": -3.25, "dipole_D": -1.85, "starts_tried": 11}, {"distance_Å": 1.8, "screening": 0.00064, "electrons": "25 σ, 24 π, 4 δ", "spin": 1, "S²": 0.76, "highest_filled_level_eV": -3.74, "dipole_D": -5.09, "starts_tried": 11}, {"distance_Å": 2.0, "screening": 0.00011, "electrons": "25 σ, 24 π, 4 δ", "spin": 1, "S²": 0.76, "highest_filled_level_eV": -3.93, "dipole_D": -7.3, "next_configuration_eV": 0.76, "starts_tried": 13}, {"distance_Å": 2.2, "screening": -0.000161, "electrons": "25 σ, 24 π, 4 δ", "spin": 1, "S²": 0.76, "highest_filled_level_eV": -3.55, "dipole_D": -8.81, "spin_in_other_methods": {"Hartree–Fock": 3}, "next_configuration_eV": 0.05, "starts_tried": 18}, {"distance_Å": 2.4, "screening": -0.000364, "electrons": "26 σ, 23 π, 4 δ", "spin": 1, "S²": 0.89, "highest_filled_level_eV": -3.76, "dipole_D": -6.99, "next_configuration_eV": 0.44, "starts_tried": 14}]}, "convergence_with_the_basis": [{"distance_Å": 0.35, "r²SCAN_eV": {"double_zeta": 3292.2, "triple_zeta": 3258.3, "quadruple_zeta": 3255.1}, "triple_over_quadruple_in_%": 0.1}, {"distance_Å": 0.8, "r²SCAN_eV": {"double_zeta": 263.7, "triple_zeta": 259.5, "quadruple_zeta": 258.9}, "triple_over_quadruple_in_%": 0.2}, {"distance_Å": 1.3, "r²SCAN_eV": {"double_zeta": 32.25, "triple_zeta": 31.76, "quadruple_zeta": 31.64}, "triple_over_quadruple_in_%": 0.4}, {"distance_Å": 1.8, "r²SCAN_eV": {"double_zeta": 3.508, "triple_zeta": 3.378, "quadruple_zeta": 3.345}, "triple_over_quadruple_in_%": 1.0}], "against_VASP": {"about": "How close VASP's PAW files can come. These are other runs than those above: r²SCAN without spin and with Fermi smearing of 0.3 eV, for the pair and its atoms, so that both codes treat spin and occupations alike. The values are free energies. VASP had its PBE-made files, a cubic box of 11 Å and the stated cutoff. Its error is against PySCF with all electrons, and includes those of its frozen cores, its overlapping spheres, its cutoff and its box, and that of PySCF's basis. The box's reached 3.5% in tests with Cs, at 3 eV. VASP's error is given as a percentage only where the all-electron repulsion is over 3 eV. A null is a run that didn't converge or finish, as VASP's may not where its spheres overlap far.", "values": [{"distance_Å": 0.9, "all_electrons_eV": 170.1, "VASP_eV": {"Ca_pv and As at 400 eV": 78.16, "Ca_sv and As_d at 400 eV": 212.0, "Ca_sv_GW and As_sv_GW at 900 eV": 186.5}, "error_in_%": {"Ca_pv and As at 400 eV": -54.0, "Ca_sv and As_d at 400 eV": 24.7, "Ca_sv_GW and As_sv_GW at 900 eV": 9.7}}, {"distance_Å": 1.0, "all_electrons_eV": 111.6, "VASP_eV": {"Ca_pv and As at 400 eV": 52.23, "Ca_sv and As_d at 400 eV": 128.0, "Ca_sv_GW and As_sv_GW at 900 eV": 114.7}, "error_in_%": {"Ca_pv and As at 400 eV": -53.2, "Ca_sv and As_d at 400 eV": 14.6, "Ca_sv_GW and As_sv_GW at 900 eV": 2.8}}, {"distance_Å": 1.1, "all_electrons_eV": 72.73, "VASP_eV": {"Ca_pv and As at 400 eV": 35.99, "Ca_sv and As_d at 400 eV": 78.43, "Ca_sv_GW and As_sv_GW at 900 eV": 72.34}, "error_in_%": {"Ca_pv and As at 400 eV": -50.5, "Ca_sv and As_d at 400 eV": 7.8, "Ca_sv_GW and As_sv_GW at 900 eV": -0.5}}, {"distance_Å": 1.2, "all_electrons_eV": 47.2, "VASP_eV": {"Ca_pv and As at 400 eV": 25.83, "Ca_sv and As_d at 400 eV": 48.47, "Ca_sv_GW and As_sv_GW at 900 eV": 46.57}, "error_in_%": {"Ca_pv and As at 400 eV": -45.3, "Ca_sv and As_d at 400 eV": 2.7, "Ca_sv_GW and As_sv_GW at 900 eV": -1.3}}, {"distance_Å": 1.3, "all_electrons_eV": 30.66, "VASP_eV": {"Ca_pv and As at 400 eV": 19.21, "Ca_sv and As_d at 400 eV": 30.28, "Ca_sv_GW and As_sv_GW at 900 eV": 30.35}, "error_in_%": {"Ca_pv and As at 400 eV": -37.3, "Ca_sv and As_d at 400 eV": -1.2, "Ca_sv_GW and As_sv_GW at 900 eV": -1.0}}, {"distance_Å": 1.4, "all_electrons_eV": 19.97, "VASP_eV": {"Ca_pv and As at 400 eV": 14.54, "Ca_sv and As_d at 400 eV": 19.3, "Ca_sv_GW and As_sv_GW at 900 eV": 19.86}, "error_in_%": {"Ca_pv and As at 400 eV": -27.2, "Ca_sv and As_d at 400 eV": -3.3, "Ca_sv_GW and As_sv_GW at 900 eV": -0.5}}, {"distance_Å": 1.5, "all_electrons_eV": 12.95, "VASP_eV": {"Ca_pv and As at 400 eV": 10.86, "Ca_sv and As_d at 400 eV": 12.49, "Ca_sv_GW and As_sv_GW at 900 eV": 12.92}, "error_in_%": {"Ca_pv and As at 400 eV": -16.1, "Ca_sv and As_d at 400 eV": -3.5, "Ca_sv_GW and As_sv_GW at 900 eV": -0.2}}, {"distance_Å": 1.6, "all_electrons_eV": 8.15, "VASP_eV": {"Ca_pv and As at 400 eV": 7.67, "Ca_sv and As_d at 400 eV": 7.994, "Ca_sv_GW and As_sv_GW at 900 eV": 8.153}, "error_in_%": {"Ca_pv and As at 400 eV": -5.9, "Ca_sv and As_d at 400 eV": -1.9, "Ca_sv_GW and As_sv_GW at 900 eV": 0.0}}, {"distance_Å": 1.8, "all_electrons_eV": 2.378, "VASP_eV": {"Ca_pv and As at 400 eV": 2.669, "Ca_sv and As_d at 400 eV": 2.506, "Ca_sv_GW and As_sv_GW at 900 eV": 2.383}}, {"distance_Å": 2.0, "all_electrons_eV": -0.543, "VASP_eV": {"Ca_pv and As at 400 eV": -0.291, "Ca_sv and As_d at 400 eV": -0.433, "Ca_sv_GW and As_sv_GW at 900 eV": -0.532}}, {"distance_Å": 2.2, "all_electrons_eV": -2.05, "VASP_eV": {"Ca_pv and As at 400 eV": -1.867, "Ca_sv and As_d at 400 eV": -1.976, "Ca_sv_GW and As_sv_GW at 900 eV": -2.034}}]}, "notes_on_the_results": {"doubts": ["At 2.4 Å a coupled-cluster amplitude is over 0.25, so one determinant describes the pair poorly, and MP2 and CCSD(T) are less sure there."]}, "run_times": ["a free atom's levels in PySCF, in r²SCAN and then Hartree–Fock, to choose its frozen core, 2 runs (1 atoms): 3 s each on 16 vCPUs (AMD EPYC, Intel Xeon).", "all-electron runs of a free atom in PySCF: a search of its configurations in r²SCAN, and then LDA, PBE0, ωB97M-V, Hartree–Fock, MP2 and CCSD(T), 2 runs (1 atoms): 25 to 35 s each on 16 vCPUs (AMD EPYC).", "all-electron runs of the pair at each distance in PySCF: a search of its configurations in r²SCAN, and then LDA, PBE0, ωB97M-V, Hartree–Fock, MP2 and CCSD(T) (2 atoms): 3,152 s on 32 vCPUs (Intel Xeon).", "a search of the pair's configurations, in all-electron Hartree–Fock in PySCF (2 atoms): 717 s on 16 vCPUs (AMD EPYC).", "all-electron r²SCAN single points without spin in PySCF, of the pair and its atoms (2 atoms): 88 s on 16 vCPUs (AMD EPYC)."]}